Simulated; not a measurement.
{"formula": "K3PaNp2O9", "space_group": "P-3m1", "property": "refractive index and optical absorption", "method": {"name": "r²SCAN by independent particles, moved to HSE06's gap, without excitons, local fields, phonons or spin–orbit coupling", "program": "dft", "known_error": "We have no test on magnets, and in our tests on 54 other crystals with direct gaps over 1.2 eV, it missed the refractive index measured below the gap by 3% on average."}, "notes": ["Spin–orbit coupling, which is left out, splits a partly filled f shell, and may change the gap and this spectrum markedly.", "The onsets share the error of HSE06's gap. We have no test on such magnets, and in our tests on four magnetic dioxides of actinides HSE06 missed the measured gap by 0.3 eV on average.", "The remaining notes are on the crystal's structure and ground state.", "Few compounds of Pa have been made, so a missing competing phase is likelier than usual.", "A partly filled 5f shell has several states in r²SCAN, and a calculation can end in one that is up to 0.1 eV per atom above the lowest, with another gap and another ranking of the magnetic orders.", "The ground state's moments on neptunium are the spins alone, without the orbital moments that spin–orbit coupling brings. The real moments on neptunium, and their order, may be quite different, or they may vanish.", "r²SCAN puts the filled 5f levels of neptunium too high and the empty ones too low, so the real gap may be much wider than r²SCAN's, as it was by 1.5 to 2 eV in our tests of three dioxides.", "The ground state's two gaps alone don't show whether spin–orbit coupling has inverted the bands.", "With spin–orbit coupling a gap in r²SCAN is usually too narrow, unless the bands are inverted, so it needn't be nearer the real one than the gap without.", "r²SCAN can choose the wrong magnetic order, or give one to a crystal that really has none."], "caution": "Some of these results are doubtful; see the notes after them.", "values": {"refractive_index_at_long_wavelengths": 2.02, "electronic_permittivity": 4.09, "refractive_index_at_589_nm": 2.08, "refractive_index_at_589_nm_by_polarisation": {"across c": 2.09, "along c": 2.08}, "birefringence_at_long_wavelengths": 0.018, "birefringence_at_589_nm": 0.023, "abbe_number": 21, "onset_of_direct_absorption_at_1_per_μm_eV": 3.04, "onset_above_band_gap_eV": 0.11, "onset_of_direct_absorption_at_10_per_μm_eV": 4.97, "direct_absorption_at_589_nm_per_μm": 0, "efficiency_of_an_ideal_solar_cell_0.5_μm_thick_by_direct_absorption_percent": 3.6}, "structure": {"cell": {"a": 6.093, "c": 7.44}, "sites": [["K", "1a", 0, 0, 0], ["K", "2d", "1/3", "2/3", 0.3306], ["Pa", "1b", 0, 0, 0.5], ["Np", "2d", "1/3", "2/3", 0.8355], ["O", "3e", 0.5, 0, 0], ["O", "6i", 0.1677, 0.8323, 0.6693]], "relaxed_in": "r²SCAN", "starting_structure": "a calculated one from the Alexandria database"}, "ground_state": {"method": "r²SCAN", "program": "dft", "energy_above_hull_meV_per_atom": 26, "magnetic_order": "antiferromagnetic"}, "notes_on_the_results": {"notes": ["Every transition is moved up by 1.94 eV, which makes the least direct gap 2.99 eV, as in HSE06. The band gap in HSE06 is 2.93 eV, and without phonons nothing is absorbed between the two.", "The transition across r²SCAN's least direct gap, at M, is forbidden or nearly so: its Kane energy 2|p|²/m is under 0.01 eV. No transition at that point up to 3.0 eV higher has a mean Kane energy of 1 eV.", "Some polarisation reaches 1 per μm at 3.02 eV, and at 3.13 eV all of them do, a spread of 0.11 eV. By axis, it is first reached at 3.04 eV across c and 3.13 eV along c.", "Up to 10 eV, the mean ε₂, smoothed by 0.1 eV, has 6 peaks, of which the lowest in energy and the most prominent are 0.52 at 3.3 eV, 3.6 at 5.3 eV, 4.8 at 7.3 eV and 5.2 at 8.0 eV.", "Sunlight (AM1.5G) offers 2.2 mA/cm² above the band gap of 2.93 eV, of which a film 500 nm thick on a mirror, with no reflection at its front, absorbs 1.5 by direct transitions. With only the radiative loss of a perfect absorber with that gap, a film's efficiency would be 3.6%. That is as uncertain as the absorption near the edge.", "The shift exceeds the gap that it corrects, so the strength of the absorption near the edge is uncertain. Where that absorption is strong, the index is uncertain too, even at long wavelengths. In a magnet one shift for all transitions is crude, and those within an ion's own shell, which colour many such crystals, are missing. Its magnetic order, with its orbitals, has less symmetry than the given structure, and so adds to any difference between polarisations. Domains, or warmth, would average that part out. With Pa and Np, spin–orbit coupling could lower the edge by anything from almost nothing to about 1.2 eV, and no value from this spectrum is corrected for that. If p, d or f levels of Pa and Np form a band edge, spin–orbit coupling mixes them, which can brighten a weak or forbidden transition, though not one that parity forbids, and can shrink the spread between polarisations. r²SCAN misplaces the f levels of Pa and Np, so the transitions from or to them are unreliable.", "The order of its spins splits polarisations that the given structure makes alike, so the spread of the onsets is unsure, and the birefringence may owe something to that order.", "The remaining notes are on the crystal's structure and ground state.", "In rougher runs, whose k-points may differ, another magnetic order lies only 2.4 meV per Np above the one that is given, and has a gap in r²SCAN that is about 0.4 eV narrower.", "A distortion to a lower symmetry strains the crystal by up to 0.6% and shifts atoms by up to 0.01 Å, which is averaged out in the structure that is given."]}, "run_times": {"this_property": ["HSE06 single point with band energies, 2 runs (15 atoms, 36 k-points, bands at 4 k-points, spin-polarised): 13 to 18 min each on 16 vCPUs (Intel Xeon).", "PBEsol+U single point, 2 runs (15 atoms, 16 k-points, spin-polarised): 13 to 63 s each on 4 vCPUs.", "PBEsol+U search for the lowest filling of the orbitals (15 atoms, 16 k-points, spin-polarised, light settings): 68 s on 4 vCPUs (AMD EPYC).", "r²SCAN single point with independent-particle optics, 2 runs (15 atoms, 144 k-points, spin-polarised): 92 s (1 k-point for the optics, 57 empty bands) and 48 min (86 empty bands, k·p interpolation between the k-points) on 16 vCPUs (Intel Xeon).", "Together these used 21 vCPU-hours."]}}